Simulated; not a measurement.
{"formula": "Ti2NH", "space_group": "P3m1", "property": "optical response and colour of a metal", "method": {"name": "r²SCAN", "program": "dft", "known_error": "In our tests on 21 metals, its reflectance near 633 nm missed the measured one by 4 percentage points in the median, but by 19 to 28 in copper, TiN and AuAl₂, and in an earlier test by 38 in VN."}, "notes": ["The spectrum is that of independent particles, without local fields or spin–orbit coupling. The free electrons' damping isn't calculated, but taken as 0.1 eV. The transitions between bands are smeared by 0.1 eV, and their lifetimes, which would smooth peaks and dips, are left out.", "A reflectance is a flat surface's at normal incidence, and the colour is that of its mirror reflection in daylight. They and ε are means over polarisations. The film is free-standing and has that mean ε, and the sunlight is AM1.5G. The sphere is far smaller than the wavelength, and a value for a range is a mean over photon energy.", "The lowest plasmon is taken as the first energy at which ε₁ rises through zero with an ε₂ under 2, or under 5 if that zero is sharp. The strongest peak of energy loss can lie far higher."], "values": {"unscreened_plasma_energy_of_free_electrons_eV": 3.52, "least_unscreened_plasma_energy_over_polarisations_eV": 3.4, "polarisation_of_plasmon_and_onset": "none, as they are those of the mean ε", "lowest_plasmon_eV": 4.7, "interband_onset_eV": null, "width_of_clear_window_above_plasmon_eV": 0.0, "reflectance_percent": {"450 nm": 53, "550 nm": 55, "633 nm": 58, "650 nm": 58}, "permittivity_at_633_nm": {"ε1": -2.8, "ε2": 22}, "interband_ε2": {"0.5 eV": 43, "0.75 eV": 45, "1 eV": 39, "1.25 eV": 30, "1.5 eV": 25, "2 eV": 21, "3 eV": 12, "5 eV": 5.6}, "plasmonic_quality_−ε1/ε2_at_633_nm": 0.13, "colour_CIELAB": {"L*": 79, "a*": 1, "b*": 3, "C*": 3}, "sunlight_absorbed_by_an_opaque_piece_percent": 42, "daylight_through_a_10_nm_film_percent": 23, "width_of_hyperbolic_range_eV": 0.0, "absorption_of_a_small_sphere_in_water_um2_per_um3": {"400 to 700 nm": 17, "700 to 1350 nm": 4.9}, "mean_interband_ε2_from_800_to_2500_nm": 36}, "structure": {"cell": {"a": 3.007, "c": 4.914}, "sites": [["Ti", "1a", 0, 0, 0], ["Ti", "1b", "1/3", "2/3", 0.4751], ["N", "1c", "2/3", "1/3", 0.2348], ["H", "1a", 0, 0, 0.6299]], "relaxed_in": "r²SCAN", "starting_structure": "a calculated one, made by putting other elements into a structure from the Materials Project or the Crystallography Open Database and relaxing it with the learned potential PET-OMat"}, "ground_state": {"method": "r²SCAN", "program": "dft", "energy_above_hull_meV_per_atom": 0, "magnetic_order": "none"}, "notes_on_the_results": {"notes": ["The free electrons' plasma energy is 3.52 eV (3.4 across c and 3.8 along c). The mean ε₁ first rises through zero at 0.58 eV, but with an ε₂ of 47 that is too damped to count as a plasmon. The lowest zero that is sharp, or has little loss, is the plasmon at 4.70 eV. By axis, the lowest plasmons are: 4.67 eV (a zero at 0.57 eV is too damped) across c and 4.78 eV (a zero at 0.59 eV is too damped) along c.", "Up to 8 eV, the mean ε₂ of the transitions between bands has a local peak of 6.5 at 6.4 eV. It is already over 1 at 0.3 eV, the lowest energy that is looked at, so no onset is given. It is over 1 at the plasmon, so no clear window, in which it would stay under 1, opens there.", "Between 0.5 and 5 eV, a small sphere of it in water absorbs with its most prominent peak at 4.60 eV, where its cross-section for each volume is 94 μm² per μm³ and ε is −2.5 + 3.8i for the polarisation that absorbs most. The sphere's plasmon needs ε₁ near −3.5 and a small ε₂.", "From 6.84 eV to 7.28 eV, ε₁ is negative for one polarisation and positive for another, and that is the widest of several such stretches. But to count as hyperbolic it has to be larger in size than ε₂ in both, and no such range is 0.05 eV wide. Within that stretch it comes nearest at 7.00 eV, where ε is −0.62 + 6.1i across c and 2.6 + 6.0i along c."]}, "run_times": {"this_property": ["r²SCAN single point with independent-particle optics (4 atoms, 1,764 k-points, 40 bands, k·p interpolation between the k-points): 16 s on 4 vCPUs (AMD EPYC)."]}}